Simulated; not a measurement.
{"formula": "MnNiSi", "space_group": "P2_1/m", "property": "electric field gradients and quadrupole couplings", "method": {"name": "r²SCAN", "program": "our DFT code", "known_error": "In our tests on 74 crystals, none a known magnet or with a U, 83 quadrupole couplings lay typically 10% from the measured ones, but small ones can be far off, and in four salts with nearly degenerate d orbitals Fe's Mössbauer splittings were mostly 1.6 to 3 times too large."}, "notes": ["The gradients are for atoms at rest. Vzz is the tensor's principal value of largest size. A coupling is the size of eQVzz/h, for the isotope's tabulated quadrupole moment Q (Stone, IAEA, INDC(NDS)-0833, 2021). A site's number counts its element's sites in the structure's order.", "The gradients are those of the magnetic state, whose order, uneven filling of the orbitals or slight distortion can give a site a gradient or an asymmetry that the structure's symmetry forbids. Where it makes a site's atoms differ, the largest is given. An NQR line leaves out the hyperfine field of that order, which would split it.", "The remaining notes are on the crystal's structure and ground state.", "r²SCAN can give a metal moments that are too large, or that the real one lacks, and can choose the wrong order.", "r²SCAN's large moments on Mn made several metals' volumes over 5% too large in our tests."], "caution": "Some of these results are doubtful; see the notes after them.", "structure": {"cell": {"a": 5.984, "b": 3.533, "c": 10.259, "beta": 90.54}, "sites": [["Mn", "2e", 0.0206, 0.25, 0.2103], ["Mn", "2e", 0.5305, 0.25, 0.1166], ["Mn", "2e", 0.648, 0.25, 0.4214], ["Ni", "2e", 0.0072, 0.25, 0.5912], ["Ni", "2e", 0.1439, 0.25, 0.9587], ["Ni", "2e", 0.6376, 0.25, 0.7056], ["Si", "2e", 0.239, 0.25, 0.4167], ["Si", "2e", 0.2705, 0.25, 0.75], ["Si", "2e", 0.7617, 0.25, 0.9148]], "relaxed_in": "r²SCAN", "starting_structure": "a calculated one from the Alexandria database"}, "values": {"sites": {"Mn1": {"Vzz_1e21_V_per_m2": -1.41, "asymmetry": 0.01, "Vzz_axis": "towards a neighbouring Ni", "isotope": "55Mn", "quadrupole_coupling_size_MHz": 11.3, "highest_NQR_line_MHz": 3.38}, "Mn2": {"Vzz_1e21_V_per_m2": -1.11, "asymmetry": 0.35, "Vzz_axis": "at 57° to its shortest bond (to Si)", "isotope": "55Mn", "quadrupole_coupling_size_MHz": 8.87, "highest_NQR_line_MHz": 2.6}, "Mn3": {"Vzz_1e21_V_per_m2": -0.93, "asymmetry": 0.65, "Vzz_axis": "towards a neighbouring Si", "isotope": "55Mn", "quadrupole_coupling_size_MHz": 7.45, "highest_NQR_line_MHz": 2.09}, "Ni1": {"Vzz_1e21_V_per_m2": 1.35, "asymmetry": 0.38, "isotope": "61Ni", "quadrupole_coupling_size_MHz": 5.29, "highest_NQR_line_MHz": 2.71}, "Ni2": {"Vzz_1e21_V_per_m2": 0.53, "asymmetry": 0.48, "isotope": "61Ni", "quadrupole_coupling_size_MHz": 2.07, "highest_NQR_line_MHz": 1.07}, "Ni3": {"Vzz_1e21_V_per_m2": 1.27, "asymmetry": 0.41, "isotope": "61Ni", "quadrupole_coupling_size_MHz": 4.96, "highest_NQR_line_MHz": 2.55}, "Si1": {"Vzz_1e21_V_per_m2": -1.09, "asymmetry": 0.88}, "Si2": {"Vzz_1e21_V_per_m2": 1.0, "asymmetry": 0.49}, "Si3": {"Vzz_1e21_V_per_m2": 0.8, "asymmetry": 0.99}}}, "ground_state": {"method": "r²SCAN", "program": "our DFT code", "energy_above_hull_meV_per_atom": 0, "magnetic_order": "ferromagnetic"}, "notes_on_the_results": {"notes": ["By Löwdin's projections, Mn1's d orbitals hold 5.74 electrons, and dxy + dx²−y² − (dxz + dyz)/2 − dz² is +0.01, with z along the axis of Vzz; Mn2's d orbitals hold 5.76 electrons, and dxy + dx²−y² − (dxz + dyz)/2 − dz² is −0.07, with z along the axis of Vzz; Mn3's d orbitals hold 5.76 electrons, and dxy + dx²−y² − (dxz + dyz)/2 − dz² is +0.02, with z along the axis of Vzz. These counts move charge from anions to cations, so they compare only between sites with like neighbours, and to about 0.03 electron. A positive imbalance makes Vzz more positive, but uneven p orbitals, which aren't counted, often outweigh it.", "The gradient at Ni1, Ni2 and Ni3 is less sure than the known error says. In our repeats of gradients over 0.3 × 10²¹ V/m² that passed our other checks, our DFT code's and VASP's sizes differed by over a quarter at 17 of 48 sites of Ni and 12 of 44 of Ir, against 4% of all others.", "At Ni1, Ni2, Ni3, Si1, Si2 and Si3, a coarser mesh of k-points may change the gradient by up to a quarter, or by 0.04 × 10²¹ V/m² where it is small.", "Where the asymmetry is near 1, Vzz's sign and axis say little."]}, "run_times": {"this_property": ["Our DFT code, r²SCAN single point with electric field gradients, 2 runs (18 atoms, spin-polarised): 73 s (440 k-points) and 2.5 min (900 k-points) on 16 vCPUs (Intel Xeon).", "Our DFT code, r²SCAN single point (18 atoms, 440 k-points, spin-polarised): 2.5 min on 16 vCPUs (Intel Xeon).", "Together these used 99 vCPU-minutes."]}}